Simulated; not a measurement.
{"formula": "MgPd2ZnAl2", "space_group": "P-3m1", "property": "plasma frequency and Fermi velocity", "method": {"name": "r²SCAN", "program": "The DFT code and BoltzTraP2 26.3.1", "known_error": "In our tests on 28 metals, its plasma frequencies missed the measured ones by 13% in the median and were mostly too high, most of all in the magnets Fe and FeSn, at 1.7 and 2.6 times the measured."}, "notes": ["BoltzTraP2 interpolated the bands from 606 irreducible k-points. The sums over the Fermi surface are at 300 K, without spin–orbit coupling. The plasma frequency is Drude's, unscreened. All electrons are taken to have one mean free path λ, which isn't calculated. Correlations that make electrons heavier are left out."], "values": {"plasma_frequency_eV": 6.78, "rms_fermi_velocity_1e5_m_per_s": 10.5, "resistivity_times_mean_free_path_1e-16_ohm_m2": 11.8, "lowest_plasma_frequency_eV": 5.68, "highest_plasma_frequency_eV": 7.27, "resistivity_times_mean_free_path_along_best_axis_1e-16_ohm_m2": 10.4, "resistivity_times_mean_free_path_along_worst_axis_1e-16_ohm_m2": 16.0}, "structure": {"cell": {"a": 4.369, "c": 5.394}, "sites": [["Mg", "1a", 0, 0, 0], ["Pd", "2d", "1/3", "2/3", 0.1967], ["Zn", "1b", 0, 0, 0.5], ["Al", "2d", "1/3", "2/3", 0.6832]], "relaxed_in": "r²SCAN", "starting_structure": "a calculated one from the Alexandria database"}, "ground_state": {"method": "r²SCAN", "program": "dft", "energy_above_hull_meV_per_atom": 85, "magnetic_order": "none"}, "notes_on_the_results": {"notes": ["The plasma frequency is 7.27 eV in the ab plane and 5.68 along c, with a root mean square of 6.78. On their own k-mesh, these sums have 0.24 states per eV and atom at the Fermi level.", "The resistivity times λ is 10.4 × 10⁻¹⁶ Ω m² in the ab plane and 16.0 along c, with a harmonic mean of 11.8."]}, "run_times": {"this_property": ["r²SCAN single point with band energies, 4 runs (6 atoms, 486 k-points): from 7 s to 17 s (both of those: bands at 320 k-points) on 4 vCPUs, summing to 49 s.", "r²SCAN single point with band energies (6 atoms, 486 k-points, bands at 606 k-points): 4 s on 16 vCPUs (AMD EPYC).", "BoltzTraP2, band interpolation and Boltzmann transport, 3 runs (6 atoms, 4 bands): from 11 s (101 irreducible k-points) to 12 s (606 irreducible k-points) on 4 vCPUs (AMD EPYC), summing to 34 s.", "Together these used 6.6 vCPU-minutes."]}}